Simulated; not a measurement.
{"formula": "Na2FeReO6", "space_group": "R-3", "property": "orbital make-up of the electronic states", "method": {"name": "r²SCAN+U (U = 2.5 eV on Fe), with Löwdin's projections of the states", "program": "our DFT code", "known_error": "In our tests on eleven compounds of Cr to Ni, VASP's U, which acts on other orbitals than our DFT code's, gave the d states 1 to 9 points more of the valence edge, in one made the lowest empty state another band's, and moved the d states' centre up by up to 0.4 eV and the anion's p down by up to 0.6 in the five where those were compared, while another choice of orbitals often changes a share by 10 to 60% of itself."}, "notes": ["Our DFT code projects the states on free atoms' orbitals, made orthogonal by Löwdin's method, and our own script averages over energy, so counts and shares are approximate.", "A shell's centre is the mean energy of the middle 80% of its filled states, over all its element's atoms, and its marks are the means around their 10% and 90% points. Its count includes its share of the bonds, so a formally empty shell has one too.", "What a shell has below the lowest energy that is counted, as in the 2s bands of N, O and F, is left out, so its count can be short.", "Energies are from the valence-band top, and states are counted down to −12 eV. A shell may have gaps between its marks, so its centre is a mean and needn't be a level. Weight in a distant band can pull a mark far out, and the centre too.", "The U lowers the filled states of the shell that it acts on and raises the empty ones, so these figures depend on its size.", "The shares of the highest filled and the lowest empty state are means over any states that are degenerate with them. Those within 0.3 eV can differ, since a flatter band nearby can outweigh that state.", "The rest of the states lies in shells that aren't named, such as most elements' outer s, or in no orbital, as between the atoms. Most metals' empty p shells aren't projected on, so their neighbours' counts and shares take in part of that weight.", "These states are calculated without spin–orbit coupling, which would split Re 5d.", "The remaining notes are on the crystal's structure and ground state.", "In our tests on oxides, the gap in r²SCAN with a U missed measured ones by 0.5 eV on average, and was about as often too wide as too narrow.", "r²SCAN+U can choose the wrong magnetic order, or give one to a crystal that really has none."], "structure": {"cell": {"a": 5.381, "c": 13.214}, "sites": [["Na", "6c", 0, 0, 0.2512], ["Fe", "3a", 0, 0, 0], ["Re", "3b", 0, 0, 0.5], ["O", "18f", 0.0133, 0.4427, 0.2477]], "relaxed_in": "r²SCAN+U (U = 2.5 eV on Fe)", "starting_structure": "a calculated one from the Alexandria database"}, "values": {"filled_shells": {"Fe 3d": {"electrons_per_atom": 5.6, "centre_eV": -5.54, "lower_mark_eV": -7.2, "upper_mark_eV": -1.5}, "Re 5d": {"electrons_per_atom": 3.8, "centre_eV": -5.07, "lower_mark_eV": -6.5, "upper_mark_eV": -3.7}, "O 2p": {"electrons_per_atom": 5.0, "centre_eV": -2.43, "lower_mark_eV": -5.7, "upper_mark_eV": -0.4}}, "shares_within_0.3_eV_of_the_valence_band_top_percent": {"O 2p": 93, "Fe 3d": 5, "Re 5d": 1, "the rest": 2}, "shares_within_0.3_eV_of_the_conduction_band_bottom_percent": {"Re 5d": 36, "Fe 3d": 36, "O 2p": 24, "the rest": 4}, "shares_of_the_highest_filled_state_percent": {"O 2p": 96, "Fe 3d": 3, "Re 5d": 1, "the rest": 1}, "shares_of_the_lowest_empty_state_percent": {"Re 5d": 39, "Fe 3d": 37, "O 2p": 19, "the rest": 5}}, "ground_state": {"method": "r²SCAN+U", "program": "our DFT code", "energy_above_hull_meV_per_atom": 60, "magnetic_order": "antiferromagnetic"}, "run_times": {"this_property": ["Our DFT code, r²SCAN+U single point with density of states (20 atoms, 108 k-points, 1,092-point k-mesh for the density of states, spin-polarised): 2.1 min on 16 vCPUs (Intel Xeon)."]}}